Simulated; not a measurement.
{"material": "amorphous Si₅₆N₄₄ at 2.608 g/cm³", "nominal_atomic_percent": {"N": 44.0, "Si": 56.0}, "how_its_cells_were_made": "Learned potentials (NEPs) cooled 6 melts of about 100 atoms (starting temperature 3400 to 3900 K) at 6 to 25 K/ps, at the stated density. Of several coolings of each, the amorphous one of lowest energy was annealed by the learned potential PET-MAD. The amorphous ones were 5 from NEP89 and 1 from the NEP fitted to PBEsol. VASP, in r²SCAN+rVV10 without spin, then relaxed each glass's atoms at 0 K. Springs hindered gas molecules from forming while it was hot. The density is an input. So fast a quench leaves far more dangling bonds than a real film has, and the composition may really crystallise or unmix.", "cells": 6, "density": {"method": "It's an input.", "g_per_cm3": 2.61}, "pressure": {"method": "The static pressure at that density, in r²SCAN+rVV10 by our DFT code.", "known_error": "It was within 1.5 GPa of VASP's in 19 films. It depends on the quench, and isn't a prediction of a deposited film's stress.", "gpa": -3.6}, "thermal_conductivity": {"method": "Calculated by the harmonic theory of Allen and Feldman, in r²SCAN+rVV10 without spin, by our plane-wave PAW DFT code. That relaxed each cell's atoms again at its volume, to 0.003 eV/Å, and found its force constants by perturbation theory, at 500 eV and the k-point (¼, ¼, ¼). They were interpolated to 4×4×4 wavevectors, with the long-ranged forces of the Born charges. Those forces are left out in cells 3, 4 and 6, and the levels there are smeared by 0.05 eV. A mode's diffusivity sums its couplings to the others by the heat flux, and we gave that sum's delta function a Gaussian's standard deviation of 1.5 meV, which is four spacings of the lower half of the modes. The modes have Bose–Einstein statistics, and the structure is frozen at every temperature. Anharmonicity, the long free paths of sound waves, any electrons' heat and a film's interfaces are left out.", "known_error": "It failed its check, and can read far too low. For 17 films of silicon nitride, silicon and carbon at room temperature, it gave a median 0.7 of the measured value, and 0.4 to 1.0 for eight in ten. It told them apart no better than one constant does. Hydrogenated silicon came out at a third of the measured value, and a bulk diamond-like carbon at under a tenth. Three carbon films read 0.8 to 1.5 at room temperature, and 0.4 to 0.9 at 100 K.", "numerical_tests": "In tests on ten networks' cells, more k-points moved the value at 300 K by 1% or less, and the Born charges' forces by up to 3%. Twice the atoms raised silicon's by 11%. VASP's force constants, with our own sum, agreed within about 1% in one cell.", "cautions": ["Some of these results are doubtful; see the notes after them."], "at_300_k_w_per_m_k": 1.01, "its_standard_error_over_the_cells": 0.01, "by_cell_at_300_k_w_per_m_k": {"1": 1.06, "2": 1.02, "3": 1.03, "4": 0.994, "5": 1.0, "6": 0.959}, "thermal_diffusivity_at_300_k_mm2_per_s": 0.546, "by_temperature_w_per_m_k": {"100 K": 0.443, "150 K": 0.669, "200 K": 0.827, "250 K": 0.936, "300 K": 1.01, "400 K": 1.11, "500 K": 1.16, "600 K": 1.2}, "notes_on_the_results": {"cautions": ["In every cell, halving or doubling the Gaussian changes the value at 100 K by 14 to 21%.", "Cell 3: Its response to a field was very uneven, or off by over 10% by the program's estimate, so it was run again without the field."]}}, "minimum_thermal_conductivity": {"method": "Cahill and Pohl's formula, for comparison, with the speeds of sound from Voigt's averages of VASP's r²SCAN+rVV10 elastic constants. For those a learned potential proposed how the ions follow a strain.", "known_error": "For 17 films, the value at 300 K was a median 0.75 of the measured one, and 0.55 to 1.5 for eight in ten. It told them apart no better than one constant does.", "longitudinal_and_transverse_speeds_km_per_s": [8.92, 5.24], "at_300_k_w_per_m_k": 1.4, "at_high_temperature_w_per_m_k": 1.9}, "thermodynamics": {"method": "Our harmonic sums over the same r²SCAN+rVV10 modes of our DFT code, at constant volume.", "known_error": "They weren't checked against measurements. They leave out anharmonicity, expansion, the glass transition and the configurational entropy.", "heat_capacity_j_per_g_k": {"100 K": 0.197, "150 K": 0.358, "200 K": 0.499, "250 K": 0.616, "300 K": 0.711, "400 K": 0.845, "500 K": 0.929, "600 K": 0.984}, "vibrational_entropy_at_300_k_j_per_k_and_mole_of_atoms": 12.5, "zero_point_energy_mev_per_atom": 95.6}, "vibrations": {"method": "Our sums over the same harmonic r²SCAN+rVV10 modes and Allen–Feldman diffusivities of our DFT code, with the cells pooled. A participation ratio is 1 where all atoms share a mode's energy equally.", "known_error": "They weren't checked against measurements. In four cells of various glasses, VASP's wavenumbers agreed within about 5 cm⁻¹ (root mean square). So small a cell describes the lowest band poorly, and overstates a localised mode's participation ratio.", "columns": ["per cent of the modes", "their mean diffusivity in mm²/s", "per cent of the conductivity at 300 K", "their mean participation ratio at Γ", "per cent of the infrared intensity at Γ, by the Born charges of cells 1, 2 and 5"], "by_wavenumber_per_cm": {"0 to 100": [1.4, 2.527, 10.3, 0.09, 0.1], "100 to 200": [10.3, 0.868, 25.0, 0.37, 0.5], "200 to 300": [14.0, 0.685, 25.1, 0.49, 1.0], "300 to 400": [15.7, 0.543, 19.9, 0.49, 2.2], "400 to 500": [13.6, 0.37, 10.3, 0.43, 6.1], "500 to 600": [9.6, 0.286, 4.7, 0.35, 5.8], "600 to 700": [7.5, 0.183, 2.0, 0.27, 8.4], "700 to 800": [7.5, 0.094, 0.8, 0.15, 22.7], "800 to 900": [9.3, 0.139, 1.1, 0.19, 27.5], "900 to 1000": [7.1, 0.169, 0.8, 0.16, 19.1], "1000 to 1100": [3.3, 0.108, 0.2, 0.09, 5.6], "1100 to 1200": [0.6, 0.027, 0.0, 0.05, 0.6], "1200 to 1300": [0.1, 0.0, 0.0, 0.02, 0.0], "1300 to 1400": [0.1, 0.007, 0.0, 0.02, 0.3]}}, "dielectric_response": {"method": "Perturbation theory in r²SCAN+rVV10 by our DFT code, on a shifted 2×2×2 mesh, with the ions' part from the harmonic modes at Γ. One soft mode can dominate that part in a cell, so these are medians over cells 1, 2 and 5.", "known_error": "These weren't checked against measurements, and defect levels in a quenched cell's gap can inflate them. In 16 cells the electronic constant was a median 7% above that of a method in VASP, and the static one 11%.", "electronic_dielectric_constant": 6.83, "static_dielectric_constant": 10.9, "mean_born_charges_e": {"N": -2.88, "Si": 2.26}}, "run_times": ["r²SCAN+rVV10 relaxation, perturbation theory with a field and Allen–Feldman sums in our DFT code, 4 runs (100 atoms): 681 to 902 s each on 16 vCPUs (AMD EPYC).", "r²SCAN+rVV10 relaxation, perturbation theory and Allen–Feldman sums in our DFT code, 3 runs (100 atoms): 518 to 574 s each on 16 vCPUs (AMD EPYC)."]}